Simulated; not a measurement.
{"formula": "Li2TlSbCl6", "space_group": "R-3", "property": "spin–orbit splittings at the band edges", "method": {"name": "r²SCAN with spin–orbit coupling", "program": "dft", "known_error": "In our tests on 11 semiconductors with no atom heavier than tellurium, r²SCAN's split-off energies were typically 5% under the measured ones (in Carrier and Wei, arXiv:cond-mat/0403409), while its gaps are usually too narrow, and its spin splittings have had only one test against measurement (Sakano et al., arXiv:1205.3005)."}, "notes": ["The bands, and so the gap, were made self-consistent with spin–orbit coupling, with no atom moved.", "The crystal has an inversion, which with time reversal keeps every level twofold, so no band's spins are split.", "The remaining notes are on the crystal's structure and ground state.", "Without spin–orbit coupling, the gap in r²SCAN+rVV10 of a halide of Tl or Pb is typically about 10% too narrow.", "With spin–orbit coupling a gap in r²SCAN+rVV10 is usually too narrow, so it needn't be nearer the real one than the gap without."], "values": {"r²SCAN_gap_without_the_coupling_eV": 3.11, "r²SCAN_gap_with_the_coupling_eV": 2.77, "valence_top_at": "Γ", "conduction_bottom_at": "Γ", "valence_spin_splitting_meV": 0, "valence_spin_splitting_coefficient_α_eV_Å": 0, "conduction_spin_splitting_meV": 0, "conduction_spin_splitting_coefficient_α_eV_Å": 0}, "structure": {"cell": {"a": 6.507, "c": 22.687}, "sites": [["Li", "6c", 0, 0, 0.1705], ["Tl", "3a", 0, 0, 0], ["Sb", "3b", 0, 0, 0.5], ["Cl", "18f", -0.0021, 0.3413, 0.5637]], "relaxed_in": "r²SCAN+rVV10", "starting_structure": "a calculated one from the Alexandria database"}, "ground_state": {"method": "r²SCAN+rVV10", "program": "dft", "energy_above_hull_meV_per_atom": 50, "magnetic_order": "none"}, "notes_on_the_results": {"notes": ["Without the coupling, the conduction edge at Γ has three levels within 237 meV. With it, the second pair of levels there lies 463 meV higher than the first, and the third 815 meV higher. The closest fit to one threefold level has a split-off energy of 612 meV. That doesn't count as a value, since the fit misses one of the levels by 111 meV.", "Without the coupling, the valence edge isn't a threefold level that lies clear of the other bands, so it gets no split-off energy."]}, "run_times": {"this_property": ["r²SCAN single point, 2 runs (10 atoms): 6 s (36 k-points) and 12 s (196 k-points) on 4 vCPUs (Intel Xeon).", "r²SCAN single point with band energies, 2 runs (10 atoms, 36 k-points): 6 s (bands at 25 k-points) and 12 s (bands at 50 k-points) on 4 vCPUs.", "r²SCAN+SOC single point with band energies (10 atoms, 36 k-points, with a search for the band edges over many further k-points): 6 s on 16 vCPUs (Intel Xeon).", "Together these used 4.0 vCPU-minutes."]}}